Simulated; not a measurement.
{"formula": "KTl2ReF8", "space_group": "P2/m", "property": "relaxed structure and formation energy", "method": {"name": "r²SCAN", "program": "our DFT code", "known_error": "On oxides and halides in our tests, it missed measured formation enthalpies by 0.07 eV per atom and volumes by 1% on average. Its competing phases and elements may have used any of our builds. Put on one zero, their energies agreed within 0.13 meV per atom in nine of ten, but about one magnetic run in fifty ended in another state."}, "notes": ["The values with spin–orbit coupling rest on a further run, with no atom moved and the spins started along c. All the others leave it out. In our tests on six compounds, our DFT code and VASP differed by 0.01 eV per atom on average in the coupling's effect on the formation energy.", "The hull is built from a list of measured and predicted phases of these elements, in the same method. Most of those were relaxed by a learned potential and then loosely by DFT, which in a few left the potential's cell as it was.", "In our tests the cohesive energies of 22 transition metals missed by 0.4 eV per atom on average, and a compound carries its elements' errors in proportion.", "Without spin–orbit coupling, which lowers free atoms of Tl, Pb, Bi and Po, the cohesive energy is too high.", "A label such as F1 counts that element's sites, in the structure's order.", "The formation energy is relative to bcc K, hcp Tl, hcp Re and F₂ molecules.", "Our list of phases has no other structure of this formula, so none was compared.", "Its gap is called direct or indirect in the zone of the magnetic cell, which is twice as large as the crystal's primitive cell and folds its bands.", "The magnetic orders were compared without spin–orbit coupling, which is strong on Re, and can change which is lowest.", "r²SCAN can choose the wrong magnetic order, or give one to a crystal that really has none."], "caution": "Some of these results are doubtful; see the notes after them.", "structure": {"cell": {"a": 4.743, "b": 7.895, "c": 6.611, "beta": 94.59}, "sites": [["K", "1a", 0, 0, 0], ["Tl", "2l", 0.5, 0.2405, 0.5], ["Re", "1b", 0, 0.5, 0], ["F", "2m", 0.4209, 0, 0.2753], ["F", "2n", 0.3445, 0.5, 0.1579], ["F", "4o", 0.1175, 0.3198, 0.8332]], "relaxed_in": "r²SCAN", "before_relaxation": {"source": "a calculated one from the Alexandria database", "space_group": "P2/m", "cell": {"a": 4.85, "b": 8.096, "c": 6.623, "beta": 96.51}, "sites": [["K", "1a", 0, 0, 0], ["Tl", "2l", 0.5, 0.2377, 0.5], ["Re", "1b", 0, 0.5, 0], ["F", "2m", 0.433, 0, 0.2694], ["F", "2n", 0.3498, 0.5, 0.1603], ["F", "4o", 0.1062, 0.3245, 0.8252]]}}, "values": {"formation_energy_eV_per_atom": -2.332, "energy_above_hull_meV_per_atom": 80, "cohesive_energy_eV_per_atom": 3.96, "band_gap_eV": 0.51, "gap_is_direct": true, "least_direct_gap_eV": 0.51, "density_g_per_cm3": 5.29, "volume_Å3_per_atom": 20.56, "magnetic_order": "antiferromagnetic", "kind_of_order_is_decided_in_this_method": false, "net_moment_μB_per_formula_unit": 0.0, "formation_energy_with_spin_orbit_eV_per_atom": -2.301, "band_gap_with_spin_orbit_eV": 0.55, "dimensions_of_bonding": 3, "is_polar": false, "nearest_neighbours_Å": {"Re–F": 1.87, "Tl–F": 2.42, "K–F": 2.59}, "neighbours": {"K": "8 F (2 at 2.59, 4 at 2.83 and 2 at 3.41 Å)", "Tl": "2 F at 2.42 Å (77° apart) [4 more F at 3.03 to 3.10 Å]", "Re": "6 F (2 at 1.87 and 4 at 1.91 Å) [ReF₆ octahedron, angles 84 to 96°]", "F1": "2 Tl at 2.42 Å and 2 K at 2.59 and 3.41 Å", "F2": "1 Re at 1.87 Å", "F3": "1 Re at 1.91 Å and 1 K at 2.83 Å"}, "shortest_distances_of_other_pairs_Å": {"Tl–Tl": 3.8, "K–Re": 3.95}, "lowest_mixture_of_other_formulas": [{"formula": "K2ReF7", "space_group": "P2_1/c", "share_of_atoms": 0.417, "formation_energy_eV_per_atom": -2.771, "structure_is_by_analogy": true}, {"formula": "Tl2ReF7", "space_group": "C2/c", "share_of_atoms": 0.417, "formation_energy_eV_per_atom": -2.265, "structure_is_from": "Alexandria"}, {"formula": "TlF", "space_group": "Pbcm", "share_of_atoms": 0.167, "formation_energy_eV_per_atom": -1.882, "structure_is_from": "the Materials Project"}], "energy_above_that_mixture_meV_per_atom": 80}, "notes_on_the_results": {"notes": ["DFT reaches this structure both by itself and after a learned potential has taken the relaxation's first steps. No distortion of lower symmetry was looked for, except any that an order of spins or orbitals brings, so the crystal may be unstable against one.", "The lowest orders that were compared lie within 1 meV per magnetic atom of each other, so in this method the crystal would order only below about 10 K, if at all, unless other pairs of spins couple more strongly.", "The strongest bonds, judged by their lengths, form a three-dimensional network, which would be layers without the K–F bonds of 3.41 Å or more.", "The magnetic order is undecided, since the lowest states are too close to rank with confidence.", "The gap depends on the order: in r²SCAN and on the same k-points, another state, with a net moment of 2.0 μB per formula unit, has a gap that is 0.15 eV narrower.", "Spin–orbit coupling changes the gap by at most a third, and on average narrows the direct gaps by under a third of the least one, so the bands are taken not to be inverted by it.", "Without a U, the gap in r²SCAN of a compound with moments on an open d shell can be several times too narrow."]}, "run_times": {"relaxation_and_ground_state": ["The learned potential PET-MAD, first guess at the structure, which DFT may not use (12 atoms): 9 s on 4 vCPUs (Intel Xeon).", "Our DFT code, r²SCAN single point, 7 runs (12 atoms): from 8 s (48 k-points, light settings) to 28 s (45 k-points, spin-polarised) on 4 vCPUs (Intel Xeon), summing to 2.1 min.", "Our DFT code, r²SCAN single point, 10 runs (spin-polarised): from 9 s (24 atoms, 24 k-points, light settings) to 24 s (12 atoms, 192 k-points) on 16 vCPUs (Intel Xeon), summing to 2.3 min.", "Our DFT code, r²SCAN relaxation, 6 runs (spin-polarised): from 11 s (12 atoms, 45 k-points, 5 steps) to 30 s (24 atoms, 80 k-points, 2 steps) on 16 vCPUs (Intel Xeon), summing to 1.9 min.", "Our DFT code, r²SCAN single point with band energies, 3 runs (24 atoms, spin-polarised): from 23 s (24 k-points, bands at 11 k-points) to 42 s (80 k-points, bands at 93 k-points) on 16 vCPUs (Intel Xeon), summing to 91 s.", "Our DFT code, r²SCAN+SOC single point with band energies, 2 runs (24 atoms, 24 k-points): 49 s (bands at 11 k-points) and 71 s (with a search for the band edges over many further k-points) on 16 vCPUs (Intel Xeon).", "Together these used 2.2 vCPU-hours."]}}